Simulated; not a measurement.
{"title": "SiHCl₂* → SiHCl* + Cl*, at the two atoms of one dimer (Si–SiHCl₂ and Si–H) on Si₀.₅Ge₀.₅(001)-2×1, strained to the lattice of Si (−2.0%)", "sort": "decomposition of an adsorbed fragment", "process": "epitaxy on Si₀.₅Ge₀.₅ from the vapour, or its doping, pretreatment or contamination", "equation": "SiHCl₂* → SiHCl* + Cl*", "surface": "Si₀.₅Ge₀.₅(001)-2×1, strained to the lattice of Si (−2.0%): rows of dimers, eight to a cell. It is clean but for the reacting site. The site is the two atoms of one dimer (Si and Si), of which the first bears SiHCl₂ and the second H. In the equation, * marks a group on the surface.", "series": [{"series": "decomposition of an adsorbed fragment, as the reaction changes (crystal: Si₀.₅Ge₀.₅; face: (001)-2×1; cover of the other sites: none; site: the two atoms of one dimer; other atom's group: H; strain: that of growth on Si)", "what_changes": "the reaction", "here": "SiHCl₂* → SiHCl* + Cl*, at the two atoms of one dimer (Si–SiHCl₂ and Si–H)"}, {"series": "decomposition of an adsorbed fragment, as the crystal changes (reaction: SiHCl₂* → SiHCl* + Cl*; face: (001)-2×1; cover of the other sites: none; other atom's group: H; strain: that of growth on Si; at the two atoms of one dimer (Si–SiHCl₂ and Si–H))", "what_changes": "the crystal", "here": "Si₀.₅Ge₀.₅"}], "method": {"slab": "The slab has 7 atomic layers, and was built, before its strain, at the weighted mean of the r²SCAN+rVV10 lattice constants of Si and Ge. Its atoms are in one fixed random arrangement, apart from the site's, and other arrangements would give other values. Its lowest two layers are held, as is the underside's ending of H. The top's reconstruction and cover were chosen, and weren't tested against others. For this record DFT relaxed all but the 64 held atoms of the slab's 149 (Ge₅₅Si₅₈H₃₄Cl₂), in a periodic cell of 15.37 by 15.37 Å at 90° (2.36 nm²) that is 25 Å high.", "dft": "Plane-wave PAW DFT in our DFT code, with a cutoff of 510 eV (around which the plane waves fade out), the single k-point (0.25, 0.25), Gaussian smearing of 0.02 eV and a dipole correction. Structures were converged on r²SCAN+rVV10's own forces, to 0.03 eV/Å unless a doubt says otherwise, by our optimiser, in which a learned potential only chooses the next point. Each energy is then a single point with a search for lower electronic states, magnetic ones included. The values in HSE06-D3(BJ), rev-vdW-DF2 and RPBE are such single points on r²SCAN+rVV10's structures, and not those methods' own minima or saddles. RPBE has no dispersion term, so can put a state that dispersion binds, as it does a large adsorbed molecule, far too high.", "search": "Paths were searched with the potential PET-MAD (PET-MAD-S 1.6, learned from r²SCAN without spin), with D3(BJ) added. From 13 choices of reacting atoms it relaxed 104 poses with the bonds half made, tried to climb from 16 of them to saddles, and drove the bonds from 10 other starts, and found 15 paths, repeats included. The choices were of these sorts: the group's Cl moves to a surface Ge atom that is two bonds from its site, and its Si atom bonds to a surface Si atom that is bonded to its site; the group's Cl moves to a surface Ge atom that is two bonds from its site, and its Si atom bonds to a surface Si atom that is two bonds from its site; the group's Cl moves to a surface Ge atom that is two bonds from its site, and its Si atom bonds to a surface Si atom that is three or more bonds from its site; the group's Cl moves to a surface Si atom that is two bonds from its site, and its Si atom bonds to a surface Si atom that is bonded to its site; the group's Cl moves to a surface Si atom that is two bonds from its site, and its Si atom bonds to a surface Ge atom that is two bonds from its site; the group's Cl moves to a surface Si atom that is two bonds from its site, and its Si atom bonds to a surface Si atom that is three or more bonds from its site; the group's Cl moves to a surface Si atom that is three or more bonds from its site, and its Si atom bonds to a surface Si atom that is bonded to its site; the group's Cl moves to a surface Si atom that is three or more bonds from its site, and its Si atom bonds to a surface Ge atom that is two bonds from its site; and 2 more. 5 of the lowest paths were then tried in DFT. The record gives one that runs downhill from the gas if there is one, and otherwise the lowest, preferring those without side reactions. Each saddle has a negative curvature in DFT, and was followed down on both sides. A lower path, or another reaction altogether, may exist.", "zero_point_terms": "They are harmonic, from the vibrations of 13 atoms at and around the reacting bonds, with all the others held. Each is for r²SCAN+rVV10's own states, and needn't suit a method whose value is between others.", "warnings": "The optimiser's points go through the program's interface for dynamics, which can warn of a trajectory's energy whenever the search jumps to an unrelated structure. A real change of electronic state at a given structure shows against its single point, and is then listed as a doubt."}, "known_errors": ["This sort of step missed our check against measurements. Against a barrier that we estimated from the measured lifetime of SiH₃ on Si(001) and an assumed prefactor, with zero-point terms added and the lowest of our mechanisms, r²SCAN+rVV10 was 0.34 eV too low (36% of its size). On the same structures the error was 0.34 eV (37%) in HSE06-D3(BJ), 0.53 eV (56%) in rev-vdW-DF2, 0.40 eV (43%) in RPBE.", "In 94 random steps of this kind, a second search with two to four times the tries found a path more than 0.1 eV lower, or one with no barrier, in 6, where barriers averaged 1.0 eV. Six slower ones hadn't ended, and neither search can find a mechanism that wasn't among its routes.", "On our structures, mostly of non-metals, VASP's single points repeated 133 of r²SCAN+rVV10's barriers to 0.008 eV on average (1% of their mean size), and 159 reaction energies to 0.012 eV (1%). A finer k-mesh moved such values by under 0.01 eV on average (under 1%), and by 0.17 eV at most.", "Energies are electronic ones, extrapolated to no smearing, with no zero-point, thermal or entropy terms and no spin–orbit coupling. They hold for this slab and coverage, and the slab's size wasn't varied for this case."], "doubts": ["Some of these results are doubtful; see the notes after them."], "reacting_bonds": {"site_and_mechanism": "the group's Cl moves to a surface Si atom that is three or more bonds from its site, and its Si atom bonds to a surface Si atom that is two bonds from its site", "bonds_to_form": ["Cl147–Si10", "Si146–Si15"], "bonds_to_break": ["Si146–Cl147"]}, "outcome": "One saddle was found on the path.", "values": [{"quantity": "barrier", "definition": "The energy of the saddle less that of the surface before the step.", "eV": {"r²SCAN+rVV10": 0.64, "HSE06-D3(BJ)": 0.65, "rev-vdW-DF2": 0.59, "RPBE": 0.77}, "agreement": "The slab's 3 methods with dispersion span 0.06 eV, or 9% of r²SCAN+rVV10's value.", "zero_point_term_to_add_eV": {"r²SCAN+rVV10": -0.02}}, {"quantity": "reverse barrier", "definition": "The energy of the saddle less that of the path's end.", "eV": {"r²SCAN+rVV10": 1.23, "HSE06-D3(BJ)": 1.11, "rev-vdW-DF2": 0.88, "RPBE": 1.11}, "agreement": "The slab's 3 methods with dispersion span 0.35 eV, or 28% of r²SCAN+rVV10's value.", "zero_point_term_to_add_eV": {"r²SCAN+rVV10": -0.03}}, {"quantity": "reaction energy", "definition": "The energy of the path's end less that of the surface before the step. It's negative where the step releases energy. The product is the minimum in which this path ends, relaxed again from a start with unpaired spins, and may not be the lowest.", "eV": {"r²SCAN+rVV10": -0.59, "HSE06-D3(BJ)": -0.46, "rev-vdW-DF2": -0.29, "RPBE": -0.34}, "agreement": "The slab's 3 methods with dispersion agree on the sign, and span 0.30 eV, or 51% of r²SCAN+rVV10's value. RPBE, without dispersion, has the same sign as r²SCAN+rVV10.", "zero_point_term_to_add_eV": {"r²SCAN+rVV10": 0.01}}], "rate_constants": {"about": "log₁₀ of rates in s⁻¹ over one saddle at one site, by harmonic transition-state theory. Each takes its method's energies, and r²SCAN+rVV10's quantum vibrations of the atoms that the zero-point terms cover, with those under 50 cm⁻¹ raised to that. The spread is that of the methods with dispersion. It isn't the whole error, since tunnelling, other paths, anharmonic motion and the other atoms' entropy are left out. None is given where a barrier is too low for the theory, or from a molecule that the method binds by under 3kT. They haven't been checked against measurements, and aren't rates of growth or etching.", "tables": [{"of": "From the surface before the step over the saddle.", "rates": [{"celsius": 400, "log10_per_second": {"r²SCAN+rVV10": 7.6, "HSE06-D3(BJ)": 7.6, "rev-vdW-DF2": 8.0, "RPBE": 6.7}, "spread_in_decades": 0.4}, {"celsius": 600, "log10_per_second": {"r²SCAN+rVV10": 8.7, "HSE06-D3(BJ)": 8.7, "rev-vdW-DF2": 9.0, "RPBE": 8.0}, "spread_in_decades": 0.3}, {"celsius": 800, "log10_per_second": {"r²SCAN+rVV10": 9.4, "HSE06-D3(BJ)": 9.4, "rev-vdW-DF2": 9.7, "RPBE": 8.8}, "spread_in_decades": 0.3}, {"celsius": 1000, "log10_per_second": {"r²SCAN+rVV10": 9.9, "HSE06-D3(BJ)": 9.8, "rev-vdW-DF2": 10.1, "RPBE": 9.4}, "spread_in_decades": 0.3}]}, {"of": "Backwards from the path's end over the saddle.", "rates": [{"celsius": 400, "log10_per_second": {"r²SCAN+rVV10": 3.7, "HSE06-D3(BJ)": 4.7, "rev-vdW-DF2": 6.4, "RPBE": 4.7}, "spread_in_decades": 2.7}, {"celsius": 600, "log10_per_second": {"r²SCAN+rVV10": 5.9, "HSE06-D3(BJ)": 6.5, "rev-vdW-DF2": 7.9, "RPBE": 6.6}, "spread_in_decades": 2.0}, {"celsius": 800, "log10_per_second": {"r²SCAN+rVV10": 7.2, "HSE06-D3(BJ)": 7.7, "rev-vdW-DF2": 8.8, "RPBE": 7.7}, "spread_in_decades": 1.6}, {"celsius": 1000, "log10_per_second": {"r²SCAN+rVV10": 8.1, "HSE06-D3(BJ)": 8.6, "rev-vdW-DF2": 9.5, "RPBE": 8.6}, "spread_in_decades": 1.4}]}]}, "notes": ["A separate search over sites and conformers found no product of this equation alone that lies more than 0.05 eV below this path's.", "Some of this surface's bare mixed dimers have Si up, as a row's tilts were started alternating. ", "HSE06-D3(BJ)'s values are less sure, since the program warned of the surface before the step, the saddle and the path's end (dispersion reference change)."], "states": {"about": "All of these are r²SCAN+rVV10's, unless a key names another method. An atom's number is its place in the cell, and a bonded neighbour is any atom within about 1.3 times the sum of the covalent radii, which at a saddle can be a mere contact. Energies count from the surface before the step, with any arriving gas far away. An imaginary wavenumber is from DFT's curvature along a direction that the optimiser's model gave, so its size is a lower limit. Stiff vibrations are the harmonic ones above 1300 cm⁻¹, of the atoms around the reacting bonds alone. Bader's charges are left out where their basins were doubtful, and on a slab with covalent bonds between like atoms, where their signs can mislead. Löwdin's are on another scale, and are too positive by the electrons that their orbitals miss, as their mean shows. Atoms' moments are Hirshfeld's. A slab's gap and edges are those of the whole thin slab at its k-points, surface states and underside included, so they aren't the material's own. Those points omit Γ, so they can overstate even the slab's gap, and serve only to compare states. The dipole is the whole cell's, and is positive where its positive end is on top.", "in_order": [{"state": "the surface before the step", "is": "a minimum", "energy_eV": 0.0, "lengths_Å": {"Cl147–Si10": 3.67, "Si146–Si15": 4.21, "Si146–Cl147": 2.07}, "stiff_vibrations_per_cm": [2237], "bonded_neighbours_Å": {"Si10": "Si26 2.32, Si9 2.34, Ge22 2.35", "Si15": "Si31 2.37, Si27 2.39, Ge16 2.38", "Si146": "H149 1.48, Cl148 2.06, Cl147 2.07, Si11 2.33", "Cl147": "Si146 2.07"}, "loewdin_charges_e": {"Si10": 0.26, "Si15": -0.12, "Si146": 0.8, "Cl147": -0.24, "mean of all atoms": 0.04}, "gap_eV": {"r²SCAN+rVV10": 0.82, "HSE06-D3(BJ)": 1.2}, "band_edges_from_the_vacuum_eV": {"r²SCAN+rVV10": {"highest_filled": -5.29, "lowest_empty": -4.48}, "HSE06-D3(BJ)": {"highest_filled": -5.45, "lowest_empty": -4.24}}, "dipole_e_Å": -0.26}, {"state": "the path's start", "is": "a minimum", "energy_eV": 0.0, "lengths_Å": {"Cl147–Si10": 3.71, "Si146–Si15": 4.24, "Si146–Cl147": 2.07}}, {"state": "the saddle", "is": "a saddle", "energy_eV": 0.64, "lengths_Å": {"Cl147–Si10": 2.3, "Si146–Si15": 3.09, "Si146–Cl147": 2.52}, "angles_deg": {"Si146–Cl147–Si10": 116, "Cl147–Si146–Si15": 150}, "imaginary_wavenumber_per_cm": 180, "stiff_vibrations_per_cm": [2213], "bonded_neighbours_Å": {"Si10": "Cl147 2.30, Si26 2.34, Si9 2.48, Ge22 2.37", "Si15": "Si27 2.38, Si31 2.39, Ge16 2.39", "Si146": "H149 1.48, Cl148 2.04, Cl147 2.52, Si11 2.37", "Cl147": "Si10 2.30, Si146 2.52"}, "loewdin_charges_e": {"Si10": 0.32, "Si15": -0.13, "Si146": 0.69, "Cl147": -0.18, "mean of all atoms": 0.04}, "gap_eV": {"r²SCAN+rVV10": 0.79, "HSE06-D3(BJ)": 1.16}, "dipole_e_Å": -0.15}, {"state": "the path's end", "is": "a minimum", "energy_eV": -0.59, "lengths_Å": {"Cl147–Si10": 2.08, "Si146–Si15": 2.38, "Si146–Cl147": 4.23}, "stiff_vibrations_per_cm": [2163], "bonded_neighbours_Å": {"Si10": "Cl147 2.08, Si26 2.35, Si9 2.40, Ge22 2.38", "Si15": "Si27 2.35, Si31 2.38, Si146 2.38, Ge16 2.44", "Si146": "H149 1.49, Cl148 2.06, Si15 2.38, Si11 2.39", "Cl147": "Si10 2.08"}, "loewdin_charges_e": {"Si10": 0.39, "Si15": 0.02, "Si146": 0.53, "Cl147": -0.23, "mean of all atoms": 0.04}, "moments_muB": {"cell": 0.0, "Si9": 0.58, "Ge16": -0.54}, "gap_eV": {"r²SCAN+rVV10": 0.75, "HSE06-D3(BJ)": 1.08}, "dipole_e_Å": -0.35}]}, "structures": {"about": "Positions in Å of the reacting groups and the atoms that hold them, with the vacuum along +z. The slab is periodic in its plane, so two bonded atoms may be printed a cell apart. The minima and saddles are r²SCAN+rVV10's.", "the path's start": "Si9 0.57 7.77 15.53; Si10 2.80 7.70 14.82; Si11 8.38 7.77 15.26; Si15 8.23 11.53 15.56; Ge16 10.51 11.60 14.86; Ge22 3.75 5.64 14.21; Si26 3.68 9.70 14.03; Si27 7.85 9.71 14.06; Si31 7.83 13.32 14.06; Si146 7.50 7.79 17.42; Cl147 5.53 7.16 17.28; Cl148 8.53 6.46 18.61; H149 7.47 9.08 18.13", "the saddle": "Si9 0.73 7.75 15.67; Si10 3.15 7.73 15.12; Si11 8.21 7.84 15.18; Si15 8.26 11.39 15.47; Ge16 10.56 11.58 14.85; Ge22 3.71 5.67 14.10; Si26 3.70 9.71 14.01; Si27 7.87 9.72 13.83; Si31 7.79 13.29 14.10; Si146 6.72 8.97 16.64; Cl147 4.60 7.65 16.89; Cl148 6.98 9.16 18.65; H149 5.82 9.99 16.08", "the path's end": "Si9 0.76 7.75 15.20; Si10 3.15 7.74 15.25; Si11 8.41 7.93 15.30; Si15 8.45 11.34 15.26; Ge16 10.88 11.54 15.27; Ge22 3.73 5.69 14.17; Si26 3.72 9.69 14.06; Si27 7.91 9.62 13.76; Si31 7.79 13.33 14.14; Si146 7.58 9.67 16.71; Cl147 3.83 7.79 17.22; Cl148 7.93 9.69 18.75; H149 6.10 9.69 16.51"}, "notes_on_the_results": {"doubts": ["A further relaxation, which began with an unpaired electron on each lone dangling bond, lowered the path's end by 0.21 eV in r²SCAN+rVV10, and the values use that form. The way to it wasn't calculated, and any other state with two such bonds may be too high by about as much."]}, "run_times": ["relaxations with the learned potential PET-MAD and D3(BJ) (149 atoms): 36 s on 8 vCPUs (AMD EPYC).", "r²SCAN+rVV10 relaxation in our DFT code, with the learned potential PET-MAD choosing the steps, 21 runs (149 to 151 atoms): 73 to 443 s each on 16 vCPUs (AMD EPYC, Intel Xeon).", "r²SCAN+rVV10 single point in our DFT code, with a search for lower electronic states, 22 runs (149 atoms): 132 to 722 s each on 16 vCPUs (AMD EPYC, Intel Xeon).", "search for the step's paths with the learned potential PET-MAD and D3(BJ) (149 atoms): 2,647 s on 16 vCPUs (AMD EPYC).", "r²SCAN+rVV10 search for saddles and their ends in our DFT code, with the learned potential PET-MAD choosing the steps (149 atoms): 1,875 s on 16 vCPUs (AMD EPYC).", "rev-vdW-DF2 single point in our DFT code, with a search for lower electronic states (149 atoms): 200 s on 16 vCPUs (Intel Xeon).", "RPBE single point in our DFT code, with a search for lower electronic states (149 atoms): 85 s on 16 vCPUs (AMD EPYC).", "HSE06-D3(BJ) single point in our DFT code, with a search for lower electronic states (149 atoms): 35 s on one H100.", "rev-vdW-DF2 single points on 2 structures in our DFT code, with a search for lower electronic states (149 atoms): 457 s on 16 vCPUs (AMD EPYC).", "RPBE single points on 2 structures in our DFT code, with a search for lower electronic states (149 atoms): 455 s on 16 vCPUs (AMD EPYC).", "HSE06-D3(BJ) single points on 2 structures in our DFT code, with a search for lower electronic states (149 atoms): 79 s on one H100.", "r²SCAN+rVV10 force constants by finite differences in our DFT code, 3 runs (149 atoms): 1,199 to 7,602 s each on 16 vCPUs (AMD EPYC, Intel Xeon).", "search for the lowest product with the learned potential PET-MAD and D3(BJ) (149 atoms): 320 s on 16 vCPUs (Intel Xeon)."]}